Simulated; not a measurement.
{"formula": "Zn3GeF8", "space_group": "Cm", "property": "Seebeck coefficient against doping and temperature", "of": {"carriers": "electrons"}, "method": {"name": "Boltzmann equation at a constant relaxation time, on r²SCAN's bands with spin–orbit coupling", "program": "The DFT code and BoltzTraP2 26.3.1", "known_error": "In our only tests with gaps over 1 eV in r²SCAN, on three oxides and TiCoSb, whose gaps reach 2.2 eV, it fell short of all 14 measured coefficients, typically by a third."}, "notes": ["BoltzTraP2 interpolated the bands from 341 k-points that symmetry leaves distinct, and misses further points near the edges by about 1 meV.", "Each mass is that of one parabolic band with as many electrons and the same conductivity or Seebeck coefficient.", "The values without an axis are for grains of all orientations side by side. In so low a symmetry the axes are the conductivity's principal ones, which are found anew at each doping and temperature.", "While one sign of carrier conducts, the coefficient depends on how the relaxation time changes with energy, and not on its length. The second set of values has scattering in proportion to the density of states, which in doped crystals missed measurements by more, nearly always falling short, and sometimes had the wrong sign.", "The highest power factor is sought among the dopings of 10¹⁷ to 10²¹ per cm³ that give the coefficient the carriers' own sign, and leave the Fermi level within 0.5 eV of the gap.", "Doping only moves the Fermi level in the static crystal's bands, which is crude at 10²¹ per cm³. Phonon drag and polarons are left out, and whether the crystal can be so doped or so heated isn't calculated.", "The remaining notes are on the crystal's structure and ground state.", "The gap of a halide in r²SCAN is typically 25 to 35% too narrow, by our tests."], "structure": {"cell": {"a": 11.859, "b": 4.043, "c": 8.553, "beta": 116.78}, "sites": [["Zn", "2a", 0, 0, 0], ["Zn", "2a", 0.0907, 0, 0.4676], ["Zn", "2a", 0.2743, 0, 0.9261], ["Ge", "2a", 0.3608, 0, 0.4214], ["F", "2a", 0.0947, 0, 0.87], ["F", "2a", 0.1039, 0, 0.2546], ["F", "2a", 0.2372, 0, 0.6773], ["F", "2a", 0.3198, 0, 0.1887], ["F", "2a", 0.4666, 0, 0.9897], ["F", "2a", 0.5437, 0, 0.4758], ["F", "2a", 0.8172, 0, 0.9472], ["F", "2a", 0.9073, 0, 0.4063]], "relaxed_in": "r²SCAN", "starting_structure": "a calculated one from the Alexandria database"}, "values": {"net_doping_per_cm3": [1e+18, 1e+19, 1e+20, 1e+21], "seebeck_coefficient_microvolt_per_K": {"300 K": [-568, -374, -203, -65], "600 K": [-679, -481, -288, -106], "900 K": [-720, -522, -324, -129]}, "seebeck_coefficient_with_scattering_by_density_of_states_microvolt_per_K": {"300 K": [-462, -268, -102, -65], "600 K": [-604, -407, -224, -106], "900 K": [-682, -485, -294, -134]}, "seebeck_coefficient_by_axis_microvolt_per_K": {"best conducting": {"300 K": [-587, -392, -219, -71], "600 K": [-694, -496, -301, -114], "900 K": [-733, -534, -337, -140]}, "second": {"300 K": [-546, -351, -178, -51], "600 K": [-652, -454, -262, -84], "900 K": [-692, -494, -297, -102]}, "third": {"300 K": [-568, -374, -208, -74], "600 K": [-685, -487, -294, -111], "900 K": [-721, -523, -326, -126]}}, "conductivity_over_relaxation_time_1e18_per_ohm_m_s": {"300 K": [0.025, 0.24, 2.3, 18], "600 K": [0.02, 0.2, 2.0, 17], "900 K": [0.018, 0.18, 1.8, 16]}, "conductivity_over_relaxation_time_by_axis_1e18_per_ohm_m_s": {"best conducting": {"300 K": [0.037, 0.37, 3.7, 34], "600 K": [0.035, 0.35, 3.5, 33], "900 K": [0.034, 0.34, 3.4, 33]}, "second": {"300 K": [0.03, 0.3, 2.6, 15], "600 K": [0.02, 0.2, 1.9, 14], "900 K": [0.016, 0.16, 1.6, 12]}, "third": {"300 K": [0.0062, 0.061, 0.55, 4.8], "600 K": [0.0053, 0.052, 0.51, 4.7], "900 K": [0.0048, 0.048, 0.48, 4.5]}}, "fermi_level_above_the_conduction_band_bottom_eV": {"300 K": [-0.1, -0.04, 0.03, 0.16], "600 K": [-0.27, -0.15, -0.02, 0.15], "900 K": [-0.46, -0.28, -0.1, 0.13]}, "conductivity_mass_in_electron_masses": {"300 K": [1.1, 1.2, 1.2, 1.6], "600 K": [1.4, 1.4, 1.4, 1.6], "900 K": [1.5, 1.5, 1.6, 1.7]}, "seebeck_mass_in_electron_masses": {"300 K": [1.8, 1.8, 2.1, 2.2], "600 K": [2.1, 2.1, 2.1, 1.9], "900 K": [1.9, 1.9, 1.9, 1.7]}, "highest_power_factor_over_relaxation_time_1e10_W_per_m_K2_s": {"300 K": 12, "600 K": 24, "900 K": 31}, "doping_at_that_power_factor_per_cm3": {"300 K": 3e+20, "600 K": 5e+20, "900 K": 6e+20}, "seebeck_coefficient_at_that_power_factor_microvolt_per_K": {"300 K": -130, "600 K": -165, "900 K": -178}, "gap_of_these_bands_eV": 4.53}, "ground_state": {"method": "r²SCAN", "program": "dft", "energy_above_hull_meV_per_atom": 109, "magnetic_order": "none"}, "notes_on_the_results": {"notes": ["The bands have a gap of 4.53 eV, against a gap of 4.53 eV without spin–orbit coupling.", "Within 0.3 eV of their bottom, the conduction bands have minima at the zone-boundary point k = (0, 0, 0.5) (one valley) and at the zone-boundary point k = (1, 0, −0.5) (one valley, 0.07 eV higher). Here k is in the reciprocal axes of the conventional cell. Valleys with a barrier of under 15 meV between them count as one."]}, "run_times": {"this_property": ["r²SCAN+SOC single point with band energies, 3 runs (12 atoms, 54 k-points): from 15 s (bands at 69 k-points) to 67 s (bands at 299 k-points) on 16 vCPUs, summing to 99 s.", "BoltzTraP2, band interpolation and Boltzmann transport (12 atoms, 10 bands, 341 irreducible k-points): 5 s on 4 vCPUs (Intel Xeon).", "BoltzTraP2, band interpolation and search for valleys (12 atoms, 10 bands, 341 irreducible k-points): 3 s on 4 vCPUs (Intel Xeon).", "Together these used 27 vCPU-minutes."]}}